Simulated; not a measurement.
{"formula": "WCoB", "space_group": "P2_1/m", "property": "electric field gradients and quadrupole couplings", "method": {"name": "r²SCAN", "program": "dft", "known_error": "In our tests on 74 crystals, 83 quadrupole couplings of various elements lay typically 10% from the measured ones, and within 25% four times in five, though small ones can be far off."}, "notes": ["The gradients are for atoms at rest. Vzz is the tensor's principal value of largest size. A coupling is the size of eQVzz/h, for the isotope's tabulated quadrupole moment Q (Stone, IAEA, INDC(NDS)-0833, 2021). A site's number counts its element's sites in the structure's order.", "Spin–orbit coupling is left out, which can move the gradients at and beside W. In our tests it moved some heavy elements' by next to nothing, and Bi's in Bi₂Se₃ by over half.", "We haven't compared a gradient at W1, W2 and W3 with measurement, so the known error doesn't cover it.", "The remaining notes are on the crystal's structure and ground state.", "r²SCAN puts the magnetic metals Cr, Fe and Co too low in energy beside many of their compounds, so one that has been made can seem unstable, most of all where that element is among its competing phases."], "caution": "Some of these results are doubtful; see the notes after them.", "structure": {"cell": {"a": 5.723, "b": 3.238, "c": 9.828, "beta": 90.48}, "sites": [["W", "2e", 0.0273, 0.25, 0.2117], ["W", "2e", 0.5313, 0.25, 0.1179], ["W", "2e", 0.6508, 0.25, 0.4216], ["Co", "2e", 0.0059, 0.25, 0.5901], ["Co", "2e", 0.1448, 0.25, 0.9622], ["Co", "2e", 0.6367, 0.25, 0.7039], ["B", "2e", 0.233, 0.25, 0.4196], ["B", "2e", 0.2683, 0.25, 0.7504], ["B", "2e", 0.7666, 0.25, 0.9162]], "relaxed_in": "r²SCAN", "starting_structure": "a calculated one from the Alexandria database"}, "values": {"sites": {"W1": {"Vzz_1e21_V_per_m2": -10.8, "asymmetry": 0.3}, "W2": {"Vzz_1e21_V_per_m2": 7.59, "asymmetry": 0.7}, "W3": {"Vzz_1e21_V_per_m2": -9.21, "asymmetry": 0.55}, "Co1": {"Vzz_1e21_V_per_m2": 3.34, "asymmetry": 0.11, "isotope": "59Co", "quadrupole_coupling_size_MHz": 34.0, "highest_NQR_line_MHz": 7.27}, "Co2": {"Vzz_1e21_V_per_m2": 3.48, "asymmetry": 0.65, "isotope": "59Co", "quadrupole_coupling_size_MHz": 35.4, "highest_NQR_line_MHz": 7.24}, "Co3": {"Vzz_1e21_V_per_m2": -1.94, "asymmetry": 0.79, "isotope": "59Co", "quadrupole_coupling_size_MHz": 19.7, "highest_NQR_line_MHz": 3.95}, "B1": {"Vzz_1e21_V_per_m2": -0.25, "asymmetry": 0.88, "Vzz_axis": "along b", "isotope": "11B", "quadrupole_coupling_size_MHz": 0.244, "highest_NQR_line_MHz": 0.137}, "B2": {"Vzz_1e21_V_per_m2": 0.12, "asymmetry": 0.7, "Vzz_axis": "towards a neighbouring Co", "isotope": "11B", "quadrupole_coupling_size_MHz": 0.119, "highest_NQR_line_MHz": 0.064}, "B3": {"Vzz_1e21_V_per_m2": -0.39, "asymmetry": 0.32, "Vzz_axis": "along b", "isotope": "11B", "quadrupole_coupling_size_MHz": 0.379, "highest_NQR_line_MHz": 0.193}}}, "ground_state": {"method": "r²SCAN", "program": "dft", "energy_above_hull_meV_per_atom": 44, "magnetic_order": "none"}, "notes_on_the_results": {"notes": ["By Löwdin's projections, B1's p orbital along the axis of Vzz holds 0.99 electrons, and the two across it 0.96 each on average; B2's p orbital along the axis of Vzz holds 0.96 electrons, and the two across it 0.96 each on average; B3's p orbital along the axis of Vzz holds 0.98 electrons, and the two across it 0.95 each on average. These counts move charge from anions to cations, so they compare only between sites with like neighbours, and to about 0.03 electron. In our tests an imbalance of under 0.2 electron followed the gradient poorly.", "At W1, W2, W3, Co1, Co2 and Co3, a coarser mesh of k-points may change the gradient by up to a quarter, or by 0.04 × 10²¹ V/m² where it is small.", "Where the asymmetry is near 1, Vzz's sign and axis say little.", "The remaining notes are on the crystal's structure and ground state.", "The crystal lies 44 meV per atom above another structure of this formula, a measured one (COD 1511056) in space group Pnma."]}, "run_times": {"this_property": ["r²SCAN single point with electric field gradients, 2 runs (18 atoms): 29 s (480 k-points) and 45 s (1,040 k-points) on 16 vCPUs (Intel Xeon).", "r²SCAN single point (18 atoms, 480 k-points): 38 s on 16 vCPUs (Intel Xeon).", "Together these used 30 vCPU-minutes."]}}